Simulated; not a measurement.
{"formula": "C14H14ClN", "space_group": "P-1", "property": "spin–orbit splittings at the band edges", "method": {"name": "r²SCAN with spin–orbit coupling", "program": "dft", "known_error": "In our tests on 11 semiconductors with no atom heavier than tellurium, r²SCAN's split-off energies were typically 5% under the measured ones (in Carrier and Wei, arXiv:cond-mat/0403409), while its gaps are usually too narrow, and its spin splittings have had only one test against measurement (Sakano et al., arXiv:1205.3005)."}, "notes": ["The bands, and so the gap, were made self-consistent with spin–orbit coupling, with no atom moved.", "The crystal has an inversion, which with time reversal keeps every level twofold, so no band's spins are split.", "Coordinates of k are in the reciprocal axes of the conventional cell.", "The remaining notes are on the crystal's structure and ground state.", "In a crystal of molecules, the gap in r²SCAN+rVV10 was typically 35 to 45% narrower than by G₀W₀ in our tests."], "values": {"r²SCAN_gap_without_the_coupling_eV": 3.13, "r²SCAN_gap_with_the_coupling_eV": 3.13, "valence_top_at": "near k = (−0.46, 0.21, 0.25)", "conduction_bottom_at": "zone-boundary point k = (0, 0.5, 0)", "valence_spin_splitting_meV": 0, "valence_spin_splitting_coefficient_α_eV_Å": 0, "conduction_spin_splitting_meV": 0, "conduction_spin_splitting_coefficient_α_eV_Å": 0}, "structure": {"cell": {"a": 7.926, "b": 8.458, "c": 8.857, "alpha": 93.09, "beta": 94.78, "gamma": 113.97}, "sites": [["C", "2i", -0.0105, 0.1654, 0.1551], ["C", "2i", 0.0304, 0.1572, 0.3073], ["C", "2i", 0.1332, 0.2346, 0.0622], ["C", "2i", 0.2087, 0.7979, 0.3549], ["C", "2i", 0.2168, 0.2173, 0.3728], ["C", "2i", 0.2296, 0.6406, 0.4195], ["C", "2i", 0.2761, 0.8346, 0.1991], ["C", "2i", 0.316, 0.2914, 0.1222], ["C", "2i", 0.3622, 0.2828, 0.278], ["C", "2i", 0.4196, 0.681, 0.4974], ["C", "2i", 0.4226, 0.2589, 0.5861], ["C", "2i", 0.4469, 0.2477, 0.7546], ["C", "2i", 0.4548, 0.6674, 0.6501], ["C", "2i", 0.4842, 0.8892, 0.1968], ["H", "2i", 0.0772, 0.8972, 0.6188], ["H", "2i", 0.0618, 0.7747, 0.3477], ["H", "2i", 0.1539, 0.8808, 0.894], ["H", "2i", 0.0992, 0.2414, 0.9423], ["H", "2i", 0.1295, 0.59, 0.5008], ["H", "2i", 0.193, 0.5367, 0.327], ["H", "2i", 0.2013, 0.7174, 0.1195], ["H", "2i", 0.2386, 0.9364, 0.1561], ["H", "2i", 0.2831, 0.9135, 0.4356], ["H", "2i", 0.3109, 0.2187, 0.7925], ["H", "2i", 0.4263, 0.3426, 0.0504], ["H", "2i", 0.4379, -0.0117, 0.7314], ["H", "2i", 0.4562, 0.6251, 0.1891], ["H", "2i", 0.482, 0.0853, 0.9193], ["N", "2i", 0.25, 0.2102, 0.5243], ["Cl", "2i", 0.2737, 0.5907, 0.7631]], "relaxed_in": "r²SCAN+rVV10", "starting_structure": "a measured one from the Crystallography Open Database"}, "ground_state": {"method": "r²SCAN+rVV10", "program": "dft", "energy_above_hull_meV_per_atom": 176, "magnetic_order": "none"}, "notes_on_the_results": {"notes": ["Without the coupling, neither edge is a threefold level that lies clear of the other bands, so no split-off energy is given.", "The remaining notes are on the crystal's structure and ground state.", "Its volume ends 9% smaller than in the measured structure from which it began. The calculation leaves out thermal and zero-point expansion."]}, "run_times": {"this_property": ["r²SCAN single point, 2 runs (60 atoms): 6 s (3×3×3 k-mesh) and 18 s (96 k-points) on 16 vCPUs (AMD EPYC).", "r²SCAN single point with band energies, 3 runs (60 atoms, 3×3×3 k-mesh): from 9 s (bands at 15 k-points) to 35 s (bands at 107 k-points) on 16 vCPUs, summing to 61 s.", "r²SCAN+SOC single point with band energies (60 atoms, 3×3×3 k-mesh, with a search for the band edges over many further k-points): 24 s on 16 vCPUs (AMD EPYC).", "Together these used 29 vCPU-minutes."]}}